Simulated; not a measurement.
{"formula": "C13H16O4S", "space_group": "P2_1", "property": "Bader charges", "method": {"name": "r²SCAN+rVV10, with Bader's analysis of the density", "program": "our DFT code", "known_error": "In our tests on over 100 crystals, our DFT code's and VASP's mean charges of an element differed by 0.01 e in the median, and by about 0.3 e at most, in perchlorates, where our DFT code's match a calculation with all the electrons."}, "notes": ["Sites are numbered by element in the order of the structure's list, and are given only where an element's atoms differ by 0.05 e or more.", "A Bader charge is not an oxidation state: in a salt it's usually smaller, and in an alloy it also counts how the atoms share the space.", "Our own script averages the atoms' charges, and gives any maximum of the density on a bond between two like atoms of a non-metal or metalloid to those atoms.", "The remaining notes are on the crystal's structure and ground state.", "In a crystal of molecules, the gap in r²SCAN+rVV10 was typically 35 to 45% narrower than by G₀W₀ in our tests."], "caution": "The crystal's structure or ground state is in some doubt; see the notes after the results.", "values": {"mean_charges_e": {"C": 0.1, "H": 0.07, "O": -1.26, "S": 2.63}, "charges_of_unlike_sites_e": {"C1": -0.01, "C2": -0.26, "C3": -0.04, "C4": -0.08, "C5": 0.49, "C6": 0.45, "C7": -0.03, "C8": -0.23, "C9": -0.02, "C10": -0.02, "C11": -0.02, "C12": 0.0, "C13": 1.04, "H1": 0.09, "H2": 0.08, "H3": 0.09, "H4": 0.08, "H5": 0.12, "H6": 0.07, "H7": 0.06, "H8": 0.03, "H9": 0.09, "H10": 0.06, "H11": 0.08, "H12": 0.02, "H13": 0.05, "H14": 0.08, "H15": 0.11, "H16": 0.05, "O1": -1.39, "O2": -1.38, "O3": -1.15, "O4": -1.14}, "mean_basin_volumes_Å3": {"C": 10.3, "H": 6.3, "O": 16.2, "S": 7.1}}, "structure": {"cell": {"a": 8.356, "b": 7.584, "c": 9.959, "beta": 101.47}, "sites": [["C", "2a", 0.0231, 0, 0.2753], ["C", "2a", 0.061, 0.5961, 0.8278], ["C", "2a", 0.1142, 0.8426, 0.254], ["C", "2a", 0.1366, 0.6887, 0.3551], ["C", "2a", 0.2759, 0.8072, 0.3498], ["C", "2a", 0.2631, 0.2968, 0.5694], ["C", "2a", 0.3068, 0.2568, 0.0656], ["C", "2a", 0.3581, 0.7781, 0.8534], ["C", "2a", 0.401, 0.3106, 0.9726], ["C", "2a", 0.4508, 0.7229, 0.7592], ["C", "2a", 0.3807, 0.2132, 0.1994], ["C", "2a", 0.4304, 0.8222, 0.9872], ["C", "2a", 0.5037, 0.6229, 0.3609], ["H", "2a", 0.0295, 0.0438, 0.3804], ["H", "2a", 0.1108, 0.806, 0.1482], ["H", "2a", 0.0801, 0.6974, 0.4435], ["H", "2a", 0.1347, 0.561, 0.3066], ["H", "2a", 0.0714, 0.561, 0.935], ["H", "2a", 0.1752, 0.2485, 0.0341], ["H", "2a", 0.1755, 0.3341, 0.4776], ["H", "2a", 0.2013, 0.2174, 0.6358], ["H", "2a", 0.3137, 0.9007, 0.4327], ["H", "2a", 0.3437, 0.3456, 0.8687], ["H", "2a", 0.3929, 0.6953, 0.654], ["H", "2a", 0.3133, 0.4155, 0.6248], ["H", "2a", 0.4329, 0.523, 0.403], ["H", "2a", 0.3081, 0.1735, 0.2729], ["H", "2a", 0.3571, 0.8668, 0.0584], ["H", "2a", 0.5709, 0.5647, 0.2883], ["O", "2a", 0.1097, 0.8395, 0.6555], ["O", "2a", 0.0894, 0.9228, 0.8942], ["O", "2a", 0.3996, 0.7488, 0.2847], ["O", "2a", 0.3882, 0.196, 0.5273], ["S", "2a", 0.1445, 0.8006, 0.801]], "relaxed_in": "r²SCAN+rVV10", "starting_structure": "a measured one from the Crystallography Open Database"}, "ground_state": {"method": "r²SCAN+rVV10", "program": "our DFT code", "energy_above_hull_meV_per_atom": 256, "magnetic_order": "none"}, "notes_on_the_results": {"notes": ["The remaining notes are on the crystal's structure and ground state.", "The crystal's relaxation moved far from the starting structure.", "Its volume ends 10% smaller and its cell's b ends 8% shorter than in the measured structure from which it began. The calculation leaves out thermal and zero-point expansion."]}, "run_times": {"this_property": ["Our DFT code, r²SCAN+rVV10 single point with Bader charges (68 atoms, 60 k-points): 46 s on 16 vCPUs (AMD EPYC)."]}}